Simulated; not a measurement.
{"formula": "Mn3In2F8", "space_group": "C2/m", "property": "magnetic ordering temperature, exchange couplings and magnons", "method": {"name": "r²SCAN+U+rVV10 (U = 1.7 eV on Mn) fit to collinear orders' energies, with a classical Monte Carlo", "program": "The DFT code and UppASD 6.0.2", "known_error": "On oxides and fluorides with a U it was mostly too low, and came within a quarter of the measured ordering temperature for 7 of 9 in our first test but only 1 of 11 in a second, where it gave 0.1 to 2 times the measured one, and it was far too high for a ferromagnetic iodide."}, "notes": ["These values belong to the calculated collinear order, which may well not be the real one, and another order would have others.", "The couplings are from the energies of collinear orders, with the relaxed crystal held. 22 runs were made, in cells of up to 26 atoms. The k-meshes have 24 to 48 points.", "The Curie–Weiss temperature is much rougher than an ordering temperature, and can have the wrong sign where couplings compete.", "A coupling's neighbours are the number of such pairs that an atom of its first site has, on average.", "With the same couplings, quantum spins S would have mean-field and Curie–Weiss temperatures (S + 1)/S times as large as these classical ones.", "With a U the couplings and magnons may still be too strong. Classical spins order too low, which can hide that in the temperature.", "An element's sites are numbered as they come in the structure.", "The remaining notes are on the crystal's structure and ground state.", "In our tests on five chlorides and bromides, the gap in r²SCAN with a U was up to 1.5 eV too narrow. We have tested no fluoride, whose gap may be several eV too narrow.", "r²SCAN+U+rVV10 can choose the wrong magnetic order, or give one to a crystal that really has none."], "caution": "Some of these results are doubtful; see the notes after them.", "values": {"neel_temperature_K": 7.2, "mean_field_temperature_K": 21, "curie_weiss_temperature_K": 14, "model_keeps_the_order": true, "magnon_bandwidth_meV": 3.7, "fastest_magnon_speed_km_per_s": 0.27, "mean_spins_with_what_they_induce_μB": {"Mn1": 5.0, "Mn2": 5.0}, "chief_couplings": [{"pair": "Mn2–Mn2", "distance_Å": 3.07, "neighbours": 1, "spins": "opposed", "J_meV": -1.13}, {"pair": "Mn2–Mn2", "distance_Å": 3.29, "neighbours": 1, "spins": "parallel", "J_meV": 0.98}, {"pair": "Mn2–Mn2", "distance_Å": 6.37, "neighbours": 2, "spins": "opposed", "J_meV": -0.05}, {"pair": "Mn2–Mn2", "distance_Å": 6.43, "neighbours": 2, "spins": "parallel", "J_meV": -0.08}, {"pair": "Mn1–Mn2", "distance_Å": 3.22, "neighbours": 4, "spins": "parallel", "J_meV": 1.48}]}, "structure": {"cell": {"a": 13.932, "b": 6.368, "c": 5.527, "beta": 108.97}, "sites": [["Mn", "2a", 0, 0, 0], ["Mn", "4h", 0, 0.2587, 0.5], ["In", "4i", 0.3064, 0, 0.8455], ["F", "4i", 0.0775, 0, 0.3972], ["F", "4i", 0.4095, 0, 0.5707], ["F", "8j", 0.0812, 0.2463, 0.8957]], "relaxed_in": "r²SCAN+U+rVV10 (U = 1.7 eV on Mn)", "starting_structure": "a calculated one from the Alexandria database"}, "ground_state": {"method": "r²SCAN+U+rVV10", "program": "dft", "energy_above_hull_meV_per_atom": 88, "magnetic_order": "antiferromagnetic", "kind_of_order_is_decided_in_this_method": false}, "notes_on_the_results": {"notes": ["They are fitted to E = −Σ J e·e over pairs of unit vectors, so a positive J favours parallel spins. There are 13 couplings, out to 7.4 Å, which take in those of longer bonds. Of the couplings, 8 are too small to tell from none, and taken as none. The fit misses the energies by 0.02 meV per spin, where those energies span 4.8 meV per spin. With only 8 of the couplings it misses by 0.06, so the others may be standing in for something else, and the results are rough.", "All of one atom's couplings add up to: Mn1 +5.92, Mn2 +5.02 meV. In such a sum each counts as positive where it favours this order. In the model, parallel spins lie 0.82 meV per spin above this order, with the structure held.", "In the model this order is stable against every small turn, so no spiral, canting or other order lies lower.", "In one direction its order has next to no stiffness, since its layers or chains are hardly coupled or since couplings cancel, and a lone layer or chain of such spins never quite orders. So the Monte Carlo's figure is only an estimate: the temperature at which the order spreads across the finite sample that was simulated, or across one of its layers. Whether and where the real crystal orders would depend on its anisotropy and on quantum fluctuations, which are left out.", "The magnons are from linear spin-wave theory without anisotropy. The long waves' speed in the slowest direction couldn't be settled.", "The remaining notes are on the crystal's structure and ground state.", "The magnetic order is undecided, since the lowest states are too close to rank with confidence.", "The gap depends on the order: in r²SCAN+U+rVV10 and on the same k-points, another state, with a net moment of 15.0 μB per formula unit, has a gap that is 0.15 eV narrower."]}, "run_times": {"this_property": ["r²SCAN+U+rVV10 single point, 20 runs (26 atoms, spin-polarised): from 10 s (24 k-points) to 21 s (3×3×3 k-mesh) on 16 vCPUs (AMD EPYC), summing to 4.4 min.", "r²SCAN+U+rVV10 single point, 2 runs (13 atoms, 48 k-points, spin-polarised): 22 to 23 s each on 4 vCPUs (AMD EPYC).", "UppASD, classical Heisenberg Monte Carlo temperature scan with the model's ground state and spin waves (6 spins and 20 couplings per cell, supercells of some thousands of spins): 40 s on 16 vCPUs (Intel Xeon).", "Together these used 84 vCPU-minutes."]}}